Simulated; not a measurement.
{"formula": "YMoB4", "space_group": "Pbam", "property": "refractive index and optical absorption", "method": {"name": "r²SCAN by independent particles, moved to HSE06's gap, without excitons, local fields, phonons or spin–orbit coupling", "program": "dft", "known_error": "In our tests on 54 crystals with direct gaps over 1.2 eV, it missed the refractive index measured below the gap by 3% on average, while Abbe numbers were about a quarter too high, and absorption near the edge was often only half the measured."}, "notes": ["Coordinates of k are in the reciprocal axes of the conventional cell.", "The remaining notes are on the crystal's structure and ground state.", "In an intermetallic compound, boride, carbide or silicide of a transition metal, the gap in r²SCAN can be too wide as well as too narrow."], "structure": {"cell": {"a": 6.024, "b": 11.638, "c": 3.623}, "sites": [["Y", "4g", 0.1272, 0.1496, 0], ["Mo", "4g", 0.1285, 0.417, 0], ["B", "4h", 0.024, 0.6932, 0.5], ["B", "4h", 0.1138, 0.5473, 0.5], ["B", "4h", 0.1339, 0.9681, 0.5], ["B", "4h", 0.214, 0.8142, 0.5]], "relaxed_in": "r²SCAN", "starting_structure": "a measured one from the Crystallography Open Database"}, "values": {"refractive_index_at_long_wavelengths": 5.32, "electronic_permittivity": 28.3, "refractive_index_at_589_nm": 3.88, "refractive_index_at_589_nm_by_polarisation": {"along a": 3.73, "along b": 4.06, "along c": 3.83}, "birefringence_at_long_wavelengths": 0.455, "birefringence_at_589_nm": 0.331, "abbe_number": null, "onset_of_direct_absorption_at_1_per_μm_eV": 0.67, "onset_above_band_gap_eV": 0.14, "onset_of_direct_absorption_at_10_per_μm_eV": 0.99, "direct_absorption_at_589_nm_per_μm": 53, "efficiency_of_an_ideal_solar_cell_0.5_μm_thick_by_direct_absorption_percent": 14.5}, "ground_state": {"method": "r²SCAN", "program": "dft", "energy_above_hull_meV_per_atom": 0, "magnetic_order": "none"}, "notes_on_the_results": {"notes": ["Every transition is moved up by 0.18 eV, which makes the least direct gap 0.64 eV, as in HSE06. The band gap in HSE06 is 0.52 eV, and without phonons nothing is absorbed between the two.", "The transition across r²SCAN's least direct gap, at a point near k = (0.3, 0, 0), is weak: its Kane energy 2|p|²/m is 0.76 eV, as a mean over polarisations (2.3 along a, 0.00 along b and 0.00 along c). The first transition at that point whose mean Kane energy is 1 eV or more lies 0.61 eV higher.", "Some polarisation reaches 1 per μm at 0.64 eV, and at 0.81 eV all of them do, a spread of 0.17 eV. By axis, it is first reached at 0.64 eV along a, 0.71 eV along b and 0.81 eV along c.", "Up to 8 eV, the mean ε₂, smoothed, has peaks of 29 at 1.2 eV and 26 at 1.8 eV.", "Light of 589 nm lies above the direct gap, so the index there is the real part of a complex one, which we haven't tested and which can change fast with the wavelength. The mean index doesn't rise from 656 nm to 486, where it is 4.54 and 3.63, so it has no Abbe number.", "Sunlight (AM1.5G) offers 66.1 mA/cm² above the band gap of 0.52 eV, of which a film 500 nm thick on a mirror, with no reflection at its front, absorbs 60.5. With only the radiative loss of a perfect absorber with that gap, a film's efficiency would be 14.5%.", "The onsets share the error of HSE06's gap. In our tests on 27 semiconductors to which it gave under 1 eV, HSE06 missed the measured gap by 0.2 eV on average."]}, "run_times": {"this_property": ["HSE06 single point with band energies (24 atoms, 64 k-points, bands at 6 k-points): 1.8 min on 16 vCPUs (AMD EPYC).", "r²SCAN single point with independent-particle optics, 2 runs (24 atoms, 150 k-points): 38 s (1 k-point for the optics, 68 empty bands) and 14 min (101 empty bands) on 4 vCPUs.", "Together these used 88 vCPU-minutes."]}}